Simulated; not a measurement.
{"material": "amorphous Zr₆₆Si₃₄", "nominal_atomic_percent": {"Si": 34.0, "Zr": 66.0}, "how_its_cells_were_made": "The learned potential PET-MAD-S 1.6 cooled 6 melts of about 100 atoms (starting temperature 2400 to 2800 K) at 27 to 31 K/ps, with its pressure corrected to DFT's, to 45% of their starting temperature, and then to 300 K in a few ps. VASP, in r²SCAN at one k-point, without spin, then relaxed each glass's atoms and volume at 0 K. So fast a quench leaves more disorder than a real glass has, and the composition may really crystallise or unmix.", "cell": "Number 4 of 6. One cell's values scatter about the glass's.", "atoms_in_the_cell": {"Si": 34, "Zr": 66}, "structure": {"method": "A learned potential's quench, relaxed in r²SCAN by VASP.", "cubic_cell_side_angstrom": 12.581, "positions_angstrom": {"Si": [[1.19, 1.04, 2.27], [8.93, 9.72, 6.65], [7.1, 3.44, 6.18], [0.8, 0.64, 8.75], [10.62, 8.97, 2.56], [8.4, 9.31, 11.88], [10.18, 11.61, 1.72], [9.59, 4.7, 8.99], [2.98, 7.37, 0.07], [11.27, 8.35, 9.57], [9.92, 3.41, 3.56], [12.36, 11.36, 5.08], [6.69, 5.75, 1.2], [6.99, 9.76, 4.95], [5.79, 11.03, 0.17], [6.63, 7.58, 2.73], [1.28, 9.5, 12.57], [1.88, 3.96, 6.63], [2.88, 9.28, 5.19], [11.88, 10.8, 9.24], [11.13, 6.78, 5.75], [11.25, 5.8, 0.36], [1.42, 8.1, 6.95], [7.08, 11.97, 4.01], [4.84, 3.37, 2.93], [7.19, 6.05, 6.0], [7.34, 8.02, 10.04], [10.92, 2.21, 6.08], [3.58, 1.43, 6.27], [5.52, 3.23, 10.36], [1.14, 5.15, 2.89], [9.96, 2.0, 12.46], [7.96, 0.16, 9.51], [1.24, 4.6, 9.95]], "Zr": [[5.09, 7.57, 4.96], [7.35, 11.8, 6.98], [7.31, 4.71, 3.61], [3.75, 5.07, 11.24], [0.35, 7.54, 1.59], [4.93, 0.69, 11.29], [2.39, 2.9, 3.92], [12.35, 4.21, 5.03], [12.17, 6.16, 8.18], [0.51, 7.0, 11.2], [12.04, 3.24, 1.73], [4.61, 7.57, 10.09], [3.9, 9.2, 7.82], [8.4, 12.21, 12.17], [3.22, 2.43, 0.88], [8.68, 1.28, 2.16], [1.28, 11.69, 10.95], [9.56, 4.65, 6.15], [11.09, 9.89, 12.04], [11.99, 0.39, 0.36], [5.87, 1.71, 7.99], [8.97, 7.31, 1.24], [10.87, 5.92, 3.15], [6.29, 3.11, 0.6], [3.52, 12.26, 8.67], [6.63, 8.44, 7.41], [9.66, 6.78, 10.9], [2.38, 11.92, 4.1], [2.75, 8.92, 2.51], [11.49, 9.26, 7.0], [4.08, 5.86, 2.26], [8.61, 1.47, 5.09], [0.91, 1.29, 6.15], [9.07, 4.32, 0.87], [11.44, 0.95, 3.69], [3.67, 10.0, 11.3], [7.91, 10.13, 1.97], [6.85, 5.56, 11.23], [1.2, 2.12, 11.12], [2.9, 6.09, 8.15], [1.36, 8.98, 9.47], [6.18, 10.61, 9.93], [8.91, 2.2, 7.96], [2.22, 6.38, 5.03], [2.93, 11.84, 1.01], [5.68, 1.61, 4.71], [11.33, 3.91, 11.04], [1.41, 4.78, 0.25], [4.59, 4.38, 5.76], [0.15, 10.82, 2.25], [6.72, 4.9, 8.42], [1.41, 10.89, 7.15], [0.2, 8.69, 4.42], [3.14, 2.8, 8.82], [9.14, 10.14, 9.34], [5.9, 8.19, 0.1], [12.15, 3.02, 8.3], [9.74, 10.99, 4.36], [4.77, 11.22, 5.78], [5.1, 10.12, 2.79], [9.22, 7.24, 7.85], [8.83, 7.82, 4.58], [10.64, 12.28, 7.14], [8.14, 2.74, 10.67], [5.58, 0.52, 1.86], [10.88, 0.6, 10.19]]}}, "density": {"method": "The volume that VASP's r²SCAN gave after the learned potential's quench.", "known_error": "Against 31 measured amorphous metals it was 3% high on average, and its root-mean-square error in a change was 9%.", "g_per_cm3": 5.82}, "resistivity": {"method": "Calculated by the Kubo–Greenwood formula, in r²SCAN without spin, by our plane-wave PAW DFT code, at 500 eV on a shifted 3×3×3 mesh. The formula's delta function is broadened to a half-width of 0.1 eV at 1/e of its height. The conductivity is averaged over the axes. The structure is VASP's relaxed one, with no thermal motion, so the temperature enters only by the Fermi function. Spin–orbit coupling, localisation beyond the cell, and a real sample's impurities, voids and surfaces are left out.", "known_error": "It narrowly missed our bar on 93 measured amorphous metals with under 40% of Mn, Fe and Co. It was about 10% low on average, and the root-mean-square error of the logarithm was 26% (32% among films), against 53% for one constant. By a split made afterwards, the 71 that are based on transition metals give 21% against 28%, with 83% of clearly different pairs in the right order, where our bar is 85%. All ten that measure over 300 µΩ cm came out at 0.4 to 0.7 of that. Only one of the 93 held nitrogen, and none was a boride or phosphide of an early transition metal.", "at_300_k_microohm_cm": 212.0, "at_other_broadenings_microohm_cm": {"0.05 eV": 218.0, "0.2 eV": 199.0, "0.4 eV": 190.0}, "notes_on_the_results": {"cautions": ["The ten checked alloys that were calculated at over 200 µΩ cm came out at 0.5 to 1.4 of their measured values, and mostly too low."]}}, "density_of_states": {"method": "Our sums over the same levels, in r²SCAN without spin, by our plane-wave PAW DFT code, each broadened by exp(−x²/s²) with s = 0.15 eV, and counting both spins.", "known_error": "It wasn't checked against measurements. A measured Sommerfeld coefficient is larger than the bare one, by the electrons' coupling to vibrations and spins.", "at_the_fermi_level_per_ev_and_atom": 0.73}, "run_times": ["r²SCAN ground state and Kubo–Greenwood sums in our DFT code (100 atoms): 259 s on 16 vCPUs (AMD EPYC)."]}